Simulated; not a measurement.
{"material": "amorphous ZrO₂ on InGaAs₂", "family": "amorphous insulators on silicon, germanium and other cubic channels", "design": {"channel": "InGaAs2", "host": "Zr", "guest": null, "share": 0.4, "nitrogen": 0}, "what": "one periodic stack of amorphous ZrO₂ and InGaAs₂(001), with two interfaces", "formula": "Ga24In24Zr46As40O104", "method": "A stack is periodic, with two abrupt interfaces on InGaAs₂(001), and has no native oxide, interlayer, hydrogen or fixed charge. Both of the channel's faces end in Ga and In. The insulator has just enough extra anions to take the electrons of the faces' cut bonds. The channel is an unstrained, ordered cell of eight atoms, and not a random alloy. The insulator was melted and quenched between the faces by the learned potential PET-MAD, with every mass set to 25 u, under restraints that keep the channel whole, its back bonds free of anions, the anions apart and the film unpolarised. Then r²SCAN relaxed it for up to about eight steps at one k-point, with the channel's inner planes held, and lined up the two sides by the potentials at their atoms. The insulator's edges are medians over 6 cells of the glass alone, which PET-MAD quenched and r²SCAN relaxed. They are from PBE0 with 1/ε∞ of exact exchange, in one snapshot of PET-MAD's zero-point and 300 K vibrations. The channel's edges are HSE06's at r²SCAN's lattice, with the valence edge raised as spin–orbit coupling raises r²SCAN's. The code is our DFT code, but for the channel's lattice and spin–orbit shift and the glass's ε∞, which are VASP's.", "check_against_measurements": {"summary": "This method failed its check, against internal photoemission from one group on 12 channels and photoemission from seven groups on silicon. Between channels, a change in the insulator's conduction edge over the channel's valence edge was 0.68 eV off (root mean square), where 0.5 was allowed and predicting no change gives 0.70. A change of insulator was 0.69 eV off for electrons, against 0.64, and 0.87 for holes, against 0.92. Without silica, both were about twice as far off as predicting no change. Against internal photoemission, the conduction edges of insulators other than silica lay 0.5 eV too low on silicon, on average, and 0.5 eV too high on germanium. Barriers for holes were 0.7 eV too high on average, and Al₂O₃'s and HfO₂'s on silicon 0.9 to 2.3 eV too high. Nine of the alloy channels weren't compared, SiGe among them. The channel's gap, which the barrier for electrons subtracts, is unchecked, as are the density, the permittivity and the bonds.", "properties": {}}, "caveats": ["The potential feels no long-range field, and it sets where the ions near the interface end up, and so the interface's dipole. Melting eight pairs again in r²SCAN moved their mean barriers by up to 0.7 eV, and the standard errors leave that out.", "A stack has a gap if r²SCAN gives it over 0.3 eV at its one k-point. The others are averaged in, and the mean is unsound if they are the majority.", "By our own rule, a cell is partly crystallised if its cations' strongest Bragg peak is over half a perfect crystal's. Glassy ones have 0.15 to 0.4 of it, and some lie between.", "The hybrid's gaps of these glasses can miss those of real films by about 2 eV either way. Silica's is 9.9 eV against a measured 8.9 (Afanas'ev and Stesmans, 2000)."], "this_stack": {"electron_barrier_ev": 2.299, "hole_barrier_ev": 2.628, "r2scan_gap_at_one_k_point_ev": 1.343}, "mean_of_all_stacks": {"electron_barrier_ev": 2.335, "hole_barrier_ev": 2.592, "percent_with_a_gap": 100.0}, "partly_crystallised": false, "strongest_bragg_peak_of_the_cations": 0.219, "mean_atom_of_the_channel_faces": {"bonds_to_insulator_anions": 2.125, "bonds_to_insulator_cations": 0.062, "bonds_along_the_face": 0.0, "share_with_under_four_bonds": 0.0}, "largest_force_left_ev_angstrom": 0.052, "quench_ps": 13.8, "structure_from_learned_potential": {"lattice_angstrom": [[11.782, 0.0, 0.0], [0.0, 11.782, 0.0], [0.0, 0.0, 31.239]], "sites_fractional": [["Ga", 0.0395, 0.0443, 0.4855], ["In", 0.2635, 0.2489, 0.474], ["Ga", 0.029, 0.5273, 0.4614], ["In", 0.263, 0.7499, 0.4694], ["Ga", 0.5208, 0.0042, 0.4598], ["In", 0.7469, 0.2173, 0.4916], ["Ga", 0.511, 0.5266, 0.4659], ["In", 0.7372, 0.7176, 0.4881], ["As", 0.1297, 0.3748, 0.4235], ["As", 0.3915, 0.1304, 0.4221], ["As", 0.1225, 0.8934, 0.4338], ["As", 0.3933, 0.6388, 0.4174], ["As", 0.6225, 0.368, 0.4322], ["As", 0.8923, 0.1298, 0.4347], ["As", 0.6379, 0.8627, 0.4236], ["As", 0.8792, 0.6347, 0.427], ["Ga", 0.0023, 0.2522, 0.3798], ["In", 0.2508, 0.0018, 0.3779], ["Ga", 0.0002, 0.76, 0.3807], ["In", 0.2558, 0.5053, 0.3757], ["Ga", 0.5083, 0.2619, 0.378], ["In", 0.7604, 0.0053, 0.3799], ["Ga", 0.512, 0.7605, 0.3746], ["In", 0.7471, 0.4965, 0.38], ["As", 0.1151, 0.125, 0.33], ["As", 0.385, 0.375, 0.33], ["As", 0.1151, 0.625, 0.33], ["As", 0.385, 0.875, 0.33], ["As", 0.6151, 0.125, 0.33], ["As", 0.885, 0.375, 0.33], ["As", 0.6151, 0.625, 0.33], ["As", 0.885, 0.875, 0.33], ["Ga", 0.0, 0.0, 0.2829], ["In", 0.25, 0.25, 0.2829], ["Ga", 0.0, 0.5, 0.2829], ["In", 0.25, 0.75, 0.2829], ["Ga", 0.5, 0.0, 0.2829], ["In", 0.75, 0.25, 0.2829], ["Ga", 0.5, 0.5, 0.2829], ["In", 0.75, 0.75, 0.2829], ["As", 0.1151, 0.375, 0.2357], ["As", 0.385, 0.125, 0.2357], ["As", 0.1151, 0.875, 0.2357], ["As", 0.385, 0.625, 0.2357], ["As", 0.6151, 0.375, 0.2357], ["As", 0.885, 0.125, 0.2357], ["As", 0.6151, 0.875, 0.2357], ["As", 0.885, 0.625, 0.2357], ["Ga", 0.0, 0.25, 0.1886], ["In", 0.25, 0.0, 0.1886], ["Ga", 0.0, 0.75, 0.1886], ["In", 0.25, 0.5, 0.1886], ["Ga", 0.5, 0.25, 0.1886], ["In", 0.75, 0.0, 0.1886], ["Ga", 0.5, 0.75, 0.1886], ["In", 0.75, 0.5, 0.1886], ["As", 0.1151, 0.125, 0.1414], ["As", 0.385, 0.375, 0.1414], ["As", 0.1151, 0.625, 0.1414], ["As", 0.385, 0.875, 0.1414], ["As", 0.6151, 0.125, 0.1414], ["As", 0.885, 0.375, 0.1414], ["As", 0.6151, 0.625, 0.1414], ["As", 0.885, 0.875, 0.1414], ["Ga", 0.0018, 0.0045, 0.0937], ["In", 0.2573, 0.2421, 0.0916], ["Ga", 0.9987, 0.499, 0.0961], ["In", 0.2512, 0.7475, 0.0939], ["Ga", 0.4946, 0.0031, 0.0959], ["In", 0.7526, 0.2513, 0.093], ["Ga", 0.5025, 0.4984, 0.0937], ["In", 0.7553, 0.7434, 0.0944], ["As", 0.1267, 0.3896, 0.0504], ["As", 0.382, 0.1055, 0.0407], ["As", 0.1072, 0.8702, 0.0483], ["As", 0.3908, 0.6252, 0.0447], ["As", 0.6138, 0.3731, 0.0459], ["As", 0.9026, 0.1408, 0.0424], ["As", 0.6249, 0.8885, 0.0536], ["As", 0.8725, 0.601, 0.047], ["Ga", 0.013, 0.2905, 0.9975], ["In", 0.2702, 0.9357, 0.9961], ["Ga", 0.9845, 0.7367, 0.0072], ["In", 0.2284, 0.5306, 0.9971], ["Ga", 0.5037, 0.2432, 0.9989], ["In", 0.7291, 0.0445, 0.0079], ["Ga", 0.5102, 0.7684, 0.0079], ["In", 0.7624, 0.46, 0.99], ["O", 0.1746, 0.8866, 0.9406], ["O", 0.6821, 0.2885, 0.8762], ["O", 0.3496, 0.357, 0.7387], ["Zr", 0.9031, 0.6809, 0.8441], ["Zr", 0.5496, 0.151, 0.6959], ["O", 0.409, 0.4964, 0.51], ["Zr", 0.2054, 0.9751, 0.8861], ["Zr", 0.8738, 0.2197, 0.6095], ["O", 0.0548, 0.1389, 0.6119], ["Zr", 0.7355, 0.7334, 0.5979], ["O", 0.1341, 0.8071, 0.5821], ["Zr", 0.1627, 0.5706, 0.5454], ["O", 0.8682, 0.0374, 0.6352], ["O", 0.3855, 0.9132, 0.8845], ["Zr", 0.2366, 0.541, 0.7518], ["Zr", 0.2848, 0.327, 0.6757], ["O", 0.7597, 0.8707, 0.5298], ["O", 0.476, 0.4673, 0.7943], ["Zr", 0.864, 0.9634, 0.5724], ["O", 0.8843, 0.1479, 0.8206], ["O", 0.4259, 0.71, 0.6187], ["O", 0.3105, 0.6801, 0.9125], ["O", 0.8563, 0.9064, 0.7222], ["Zr", 0.9067, 0.0119, 0.8647], ["O", 0.2856, 0.1255, 0.8999], ["O", 0.575, 0.6442, 0.5002], ["O", 0.1533, 0.3248, 0.8718], ["O", 0.2015, 0.4712, 0.935], ["Zr", 0.2416, 0.882, 0.6932], ["Zr", 0.1512, 0.7076, 0.9158], ["Zr", 0.67, 0.8728, 0.8256], ["O", 0.9366, 0.3326, 0.8711], ["O", 0.4418, 0.4403, 0.6611], ["O", 0.6105, 0.8223, 0.8852], ["Zr", 0.4615, 0.7636, 0.9108], ["Zr", 0.4492, 0.0716, 0.8673], ["O", 0.789, 0.6297, 0.5474], ["O", 0.2178, 0.4833, 0.6824], ["O", 0.4022, 0.3621, 0.8755], ["O", 0.4082, 0.1658, 0.8158], ["O", 0.4169, 0.8212, 0.6903], ["O", 0.9818, 0.3208, 0.5753], ["Zr", 0.7488, 0.9469, 0.6706], ["O", 0.5737, 0.9683, 0.6791], ["Zr", 0.6139, 0.4091, 0.622], ["Zr", 0.2923, 0.0754, 0.7708], ["O", 0.2723, 0.2987, 0.609], ["O", 0.0651, 0.0672, 0.8664], ["O", 0.1431, 0.2504, 0.6882], ["O", 0.3105, 0.935, 0.6314], ["O", 0.6221, 0.0868, 0.4988], ["O", 0.2274, 0.4478, 0.8037], ["O", 0.264, 0.6752, 0.7917], ["Zr", 0.1401, 0.2472, 0.5661], ["O", 0.0006, 0.7559, 0.8024], ["O", 0.8048, 0.1239, 0.5578], ["O", 0.9354, 0.6946, 0.6771], ["Zr", 0.3803, 0.4028, 0.5623], ["Zr", 0.0407, 0.4154, 0.912], ["O", 0.6539, 0.4478, 0.6857], ["Zr", 0.9394, 0.4863, 0.7583], ["Zr", 0.4575, 0.6545, 0.5532], ["Zr", 0.7993, 0.3573, 0.8322], ["O", 0.6185, 0.5909, 0.7435], ["O", 0.207, 0.0485, 0.7147], ["Zr", 0.1835, 0.8128, 0.7978], ["O", 0.2469, 0.0935, 0.5733], ["Zr", 0.7618, 0.3074, 0.7044], ["O", 0.3212, 0.8899, 0.7568], ["O", 0.7835, 0.3751, 0.5163], ["O", 0.8395, 0.0969, 0.9096], ["O", 0.865, 0.7895, 0.975], ["O", 0.4776, 0.9133, 0.5064], ["Zr", 0.4968, 0.8918, 0.7423], ["Zr", 0.3312, 0.6003, 0.656], ["O", 0.1391, 0.8151, 0.864], ["O", 0.571, 0.7867, 0.5732], ["O", 0.8585, 0.4608, 0.7022], ["O", 0.6525, 0.4691, 0.9387], ["O", 0.0706, 0.5846, 0.7458], ["O", 0.1986, 0.4035, 0.5396], ["Zr", 0.1487, 0.9688, 0.5956], ["O", 0.9771, 0.0951, 0.7408], ["Zr", 0.6041, 0.9563, 0.5433], ["Zr", 0.4713, 0.8728, 0.6307], ["O", 0.3003, 0.5448, 0.5912], ["O", 0.7122, 0.7724, 0.669], ["Zr", 0.5657, 0.4433, 0.8875], ["O", 0.0461, 0.5829, 0.5939], ["Zr", 0.7369, 0.8184, 0.935], ["O", 0.9219, 0.3961, 0.9653], ["O", 0.8567, 0.8305, 0.8849], ["O", 0.24, 0.9774, 0.8206], ["Zr", 0.7492, 0.6038, 0.6944], ["Zr", 0.8292, 0.0527, 0.7637], ["Zr", 0.0462, 0.7225, 0.6272], ["O", 0.9023, 0.2385, 0.6732], ["O", 0.5051, 0.295, 0.5891], ["O", 0.6732, 0.4804, 0.8389], ["O", 0.1147, 0.8328, 0.7376], ["O", 0.8968, 0.8052, 0.6021], ["O", 0.0018, 0.3451, 0.7852], ["O", 0.7021, 0.9224, 0.6063], ["O", 0.5751, 0.2867, 0.732], ["O", 0.5308, 0.7835, 0.7966], ["O", 0.0916, 0.9404, 0.6562], ["Zr", 0.3973, 0.1585, 0.5941], ["Zr", 0.6729, 0.142, 0.9117], ["O", 0.4074, 0.182, 0.6606], ["O", 0.7184, 0.5827, 0.628], ["Zr", 0.0575, 0.2377, 0.8272], ["O", 0.5133, 0.6085, 0.8729], ["O", 0.9996, 0.5014, 0.5184], ["O", 0.6903, 0.9717, 0.949], ["O", 0.3549, 0.2462, 0.5323], ["Zr", 0.9548, 0.7654, 0.734], ["O", 0.645, 0.1862, 0.9775], ["O", 0.5021, 0.1572, 0.9148], ["O", 0.3039, 0.7022, 0.5317], ["O", 0.388, 0.3137, 0.9693], ["O", 0.7789, 0.3696, 0.6041], ["O", 0.6553, 0.2423, 0.6537], ["O", 0.406, 0.8393, 0.972], ["O", 0.3851, 0.5909, 0.7195], ["O", 0.2002, 0.7198, 0.6648], ["O", 0.6485, 0.9509, 0.7673], ["O", 0.4997, 0.02, 0.5909], ["Zr", 0.866, 0.4669, 0.5551], ["O", 0.4507, 0.0598, 0.7417], ["O", 0.8854, 0.5191, 0.8214], ["O", 0.1082, 0.2742, 0.9509], ["O", 0.204, 0.2111, 0.7941], ["O", 0.1205, 0.172, 0.5054], ["O", 0.7331, 0.7056, 0.8259], ["O", 0.7318, 0.111, 0.714], ["Zr", 0.0497, 0.1149, 0.6836], ["Zr", 0.5061, 0.4536, 0.726], ["Zr", 0.2819, 0.2972, 0.9204], ["O", 0.0168, 0.9847, 0.5419], ["O", 0.6223, 0.0349, 0.8587], ["O", 0.0158, 0.6006, 0.8913], ["O", 0.1454, 0.6197, 0.482], ["O", 0.8319, 0.9343, 0.8124], ["O", 0.7823, 0.3337, 0.7691], ["Zr", 0.3503, 0.3415, 0.8091], ["O", 0.1075, 0.6677, 0.9782], ["Zr", 0.5829, 0.614, 0.8086], ["O", 0.593, 0.7272, 0.9589], ["O", 0.5252, 0.5112, 0.5811], ["O", 0.8415, 0.6442, 0.7502]]}, "structure_after_r2scan": {"lattice_angstrom": [[11.782, 0.0, 0.0], [0.0, 11.782, 0.0], [0.0, 0.0, 31.239]], "sites_fractional": [["Ga", 0.0319, 0.035, 0.4838], ["In", 0.2512, 0.2493, 0.4734], ["Ga", 0.0184, 0.5224, 0.4603], ["In", 0.2575, 0.7409, 0.4684], ["Ga", 0.5134, 0.0021, 0.4591], ["In", 0.7418, 0.2076, 0.4924], ["Ga", 0.5054, 0.5159, 0.4634], ["In", 0.7276, 0.7127, 0.4863], ["As", 0.1205, 0.3716, 0.4226], ["As", 0.3855, 0.1315, 0.4225], ["As", 0.1191, 0.8868, 0.4327], ["As", 0.3898, 0.6338, 0.4162], ["As", 0.6199, 0.3603, 0.4314], ["As", 0.8874, 0.126, 0.4336], ["As", 0.6312, 0.8604, 0.4233], ["As", 0.8736, 0.6347, 0.4259], ["Ga", 0.9977, 0.2476, 0.3792], ["In", 0.2493, 0.9996, 0.3783], ["Ga", 0.9989, 0.7574, 0.3803], ["In", 0.251, 0.5004, 0.3759], ["Ga", 0.5052, 0.258, 0.3776], ["In", 0.757, 0.0017, 0.3802], ["Ga", 0.5084, 0.7576, 0.3743], ["In", 0.7444, 0.4928, 0.3803], ["As", 0.1151, 0.125, 0.33], ["As", 0.385, 0.375, 0.33], ["As", 0.1151, 0.625, 0.33], ["As", 0.385, 0.875, 0.33], ["As", 0.6151, 0.125, 0.33], ["As", 0.885, 0.375, 0.33], ["As", 0.6151, 0.625, 0.33], ["As", 0.885, 0.875, 0.33], ["Ga", 0.0, 0.0, 0.2829], ["In", 0.25, 0.25, 0.2829], ["Ga", 0.0, 0.5, 0.2829], ["In", 0.25, 0.75, 0.2829], ["Ga", 0.5, 0.0, 0.2829], ["In", 0.75, 0.25, 0.2829], ["Ga", 0.5, 0.5, 0.2829], ["In", 0.75, 0.75, 0.2829], ["As", 0.1151, 0.375, 0.2357], ["As", 0.385, 0.125, 0.2357], ["As", 0.1151, 0.875, 0.2357], ["As", 0.385, 0.625, 0.2357], ["As", 0.6151, 0.375, 0.2357], ["As", 0.885, 0.125, 0.2357], ["As", 0.6151, 0.875, 0.2357], ["As", 0.885, 0.625, 0.2357], ["Ga", 0.0, 0.25, 0.1886], ["In", 0.25, 0.0, 0.1886], ["Ga", 0.0, 0.75, 0.1886], ["In", 0.25, 0.5, 0.1886], ["Ga", 0.5, 0.25, 0.1886], ["In", 0.75, 0.0, 0.1886], ["Ga", 0.5, 0.75, 0.1886], ["In", 0.75, 0.5, 0.1886], ["As", 0.1151, 0.125, 0.1414], ["As", 0.385, 0.375, 0.1414], ["As", 0.1151, 0.625, 0.1414], ["As", 0.385, 0.875, 0.1414], ["As", 0.6151, 0.125, 0.1414], ["As", 0.885, 0.375, 0.1414], ["As", 0.6151, 0.625, 0.1414], ["As", 0.885, 0.875, 0.1414], ["Ga", 0.0003, 0.0052, 0.0934], ["In", 0.259, 0.2398, 0.0914], ["Ga", 0.9972, 0.5, 0.0955], ["In", 0.2497, 0.7483, 0.0936], ["Ga", 0.4946, 0.0024, 0.0951], ["In", 0.7515, 0.252, 0.0923], ["Ga", 0.501, 0.4991, 0.0931], ["In", 0.7565, 0.7414, 0.094], ["As", 0.1255, 0.3869, 0.0507], ["As", 0.378, 0.1008, 0.0393], ["As", 0.1025, 0.8693, 0.0477], ["As", 0.386, 0.623, 0.0433], ["As", 0.6095, 0.3714, 0.0444], ["As", 0.8996, 0.1387, 0.0409], ["As", 0.6228, 0.8839, 0.053], ["As", 0.8686, 0.5968, 0.045], ["Ga", 0.0148, 0.2875, 0.9974], ["In", 0.2638, 0.9266, 0.9936], ["Ga", 0.9796, 0.7365, 0.0061], ["In", 0.2202, 0.5273, 0.9966], ["Ga", 0.4977, 0.2397, 0.9976], ["In", 0.7248, 0.0386, 0.0069], ["Ga", 0.5075, 0.7651, 0.0069], ["In", 0.7581, 0.4518, 0.987], ["O", 0.1717, 0.8728, 0.9387], ["O", 0.6863, 0.2692, 0.8735], ["O", 0.3369, 0.3422, 0.735], ["Zr", 0.893, 0.667, 0.8437], ["Zr", 0.5336, 0.1332, 0.6936], ["O", 0.4032, 0.4794, 0.5068], ["Zr", 0.1989, 0.9551, 0.8838], ["Zr", 0.866, 0.207, 0.6067], ["O", 0.0427, 0.1236, 0.6087], ["Zr", 0.7282, 0.7195, 0.5967], ["O", 0.1237, 0.7923, 0.579], ["Zr", 0.1524, 0.5579, 0.5434], ["O", 0.8595, 0.0241, 0.6337], ["O", 0.38, 0.9043, 0.8809], ["Zr", 0.2339, 0.5252, 0.7488], ["Zr", 0.2715, 0.3102, 0.6728], ["O", 0.7524, 0.8656, 0.5267], ["O", 0.4581, 0.4566, 0.7889], ["Zr", 0.856, 0.9503, 0.5702], ["O", 0.8844, 0.1385, 0.8236], ["O", 0.4179, 0.6942, 0.6164], ["O", 0.3127, 0.6725, 0.909], ["O", 0.8348, 0.8923, 0.7207], ["Zr", 0.9015, 0.9974, 0.8642], ["O", 0.2801, 0.1089, 0.8989], ["O", 0.5672, 0.6334, 0.4976], ["O", 0.1501, 0.3145, 0.8723], ["O", 0.1809, 0.4962, 0.932], ["Zr", 0.2291, 0.8658, 0.6912], ["Zr", 0.1488, 0.6818, 0.9152], ["Zr", 0.6617, 0.8605, 0.8236], ["O", 0.9308, 0.3247, 0.8704], ["O", 0.4292, 0.4224, 0.6572], ["O", 0.6048, 0.8088, 0.8831], ["Zr", 0.4561, 0.758, 0.9104], ["Zr", 0.4425, 0.064, 0.8645], ["O", 0.7785, 0.6221, 0.544], ["O", 0.2072, 0.4675, 0.6793], ["O", 0.3957, 0.3481, 0.8708], ["O", 0.3925, 0.1513, 0.8126], ["O", 0.4027, 0.8076, 0.6885], ["O", 0.9737, 0.3121, 0.5742], ["Zr", 0.7376, 0.9357, 0.669], ["O", 0.56, 0.9508, 0.6773], ["Zr", 0.6032, 0.3864, 0.619], ["Zr", 0.2743, 0.0597, 0.7684], ["O", 0.2611, 0.2849, 0.6057], ["O", 0.0601, 0.0555, 0.8676], ["O", 0.1302, 0.2306, 0.6838], ["O", 0.2973, 0.9188, 0.6291], ["O", 0.6141, 0.0791, 0.4989], ["O", 0.2115, 0.4283, 0.7996], ["O", 0.2572, 0.6593, 0.7883], ["Zr", 0.1277, 0.2352, 0.5641], ["O", 0.9886, 0.7411, 0.8005], ["O", 0.8002, 0.1134, 0.5549], ["O", 0.9269, 0.6857, 0.676], ["Zr", 0.3725, 0.3884, 0.5595], ["Zr", 0.0354, 0.4083, 0.9113], ["O", 0.6441, 0.4338, 0.681], ["Zr", 0.9389, 0.4817, 0.7589], ["Zr", 0.4521, 0.6398, 0.5508], ["Zr", 0.799, 0.3281, 0.8271], ["O", 0.6107, 0.5726, 0.7399], ["O", 0.1887, 0.0309, 0.7129], ["Zr", 0.1713, 0.7935, 0.796], ["O", 0.2351, 0.079, 0.5697], ["Zr", 0.7462, 0.2839, 0.7031], ["O", 0.3096, 0.8754, 0.7555], ["O", 0.7803, 0.3693, 0.5136], ["O", 0.832, 0.0798, 0.9091], ["O", 0.8611, 0.7876, 0.9727], ["O", 0.4681, 0.906, 0.504], ["Zr", 0.4835, 0.878, 0.7412], ["Zr", 0.3195, 0.5839, 0.6523], ["O", 0.1342, 0.7932, 0.8629], ["O", 0.5644, 0.7723, 0.5703], ["O", 0.8393, 0.435, 0.7102], ["O", 0.6558, 0.4545, 0.9333], ["O", 0.0701, 0.5699, 0.7423], ["O", 0.1908, 0.3893, 0.5352], ["Zr", 0.1398, 0.9535, 0.5934], ["O", 0.9545, 0.0794, 0.7375], ["Zr", 0.594, 0.9443, 0.5423], ["Zr", 0.4594, 0.857, 0.6295], ["O", 0.2915, 0.5292, 0.588], ["O", 0.6954, 0.7535, 0.6655], ["Zr", 0.5662, 0.4226, 0.8829], ["O", 0.0371, 0.5707, 0.5925], ["Zr", 0.7298, 0.8106, 0.9342], ["O", 0.9214, 0.3875, 0.9645], ["O", 0.8445, 0.819, 0.8818], ["O", 0.2164, 0.9608, 0.8172], ["Zr", 0.7421, 0.5877, 0.6919], ["Zr", 0.8062, 0.0614, 0.7643], ["Zr", 0.0359, 0.7107, 0.6256], ["O", 0.8873, 0.2246, 0.6706], ["O", 0.495, 0.2782, 0.5856], ["O", 0.6636, 0.4484, 0.8293], ["O", 0.1028, 0.8166, 0.7354], ["O", 0.8878, 0.7924, 0.5993], ["O", 0.9685, 0.3282, 0.7868], ["O", 0.6942, 0.9108, 0.6039], ["O", 0.5613, 0.2728, 0.7281], ["O", 0.5264, 0.7672, 0.7927], ["O", 0.0783, 0.9228, 0.6534], ["Zr", 0.3844, 0.1435, 0.5908], ["Zr", 0.6656, 0.1282, 0.9112], ["O", 0.3941, 0.1667, 0.6573], ["O", 0.7399, 0.5653, 0.6251], ["Zr", 0.0492, 0.2261, 0.8287], ["O", 0.5175, 0.5855, 0.8684], ["O", 0.9899, 0.4947, 0.5173], ["O", 0.6778, 0.9625, 0.9486], ["O", 0.3478, 0.2317, 0.5297], ["Zr", 0.9389, 0.7613, 0.7328], ["O", 0.6365, 0.1775, 0.9755], ["O", 0.4946, 0.1602, 0.91], ["O", 0.2994, 0.6882, 0.5298], ["O", 0.3841, 0.3107, 0.9662], ["O", 0.7653, 0.35, 0.5992], ["O", 0.6402, 0.2269, 0.651], ["O", 0.4051, 0.8369, 0.9699], ["O", 0.3782, 0.5772, 0.7144], ["O", 0.1912, 0.7053, 0.6619], ["O", 0.6277, 0.9509, 0.7686], ["O", 0.4873, 0.0046, 0.5896], ["Zr", 0.8553, 0.4607, 0.5549], ["O", 0.4312, 0.0464, 0.7379], ["O", 0.874, 0.5068, 0.8194], ["O", 0.1177, 0.2782, 0.9518], ["O", 0.1864, 0.1963, 0.7918], ["O", 0.1097, 0.1646, 0.5031], ["O", 0.7251, 0.6919, 0.823], ["O", 0.7146, 0.0911, 0.7074], ["Zr", 0.0326, 0.0963, 0.6811], ["Zr", 0.4955, 0.4395, 0.7214], ["Zr", 0.2828, 0.2743, 0.9174], ["O", 0.008, 0.9703, 0.5387], ["O", 0.6115, 0.0219, 0.8587], ["O", 0.0016, 0.5882, 0.89], ["O", 0.1375, 0.6121, 0.4806], ["O", 0.8185, 0.9334, 0.8104], ["O", 0.7619, 0.2444, 0.7683], ["Zr", 0.3405, 0.3287, 0.8059], ["O", 0.1034, 0.6679, 0.9784], ["Zr", 0.5788, 0.5967, 0.8056], ["O", 0.5888, 0.7186, 0.958], ["O", 0.5194, 0.4963, 0.5791], ["O", 0.835, 0.6309, 0.7472]]}, "definitions": "The barrier for holes is the channel's valence edge less the insulator's, and that for electrons is the insulator's conduction edge less the channel's. By our own rule, the glass's valence edge passes over one filled level for every 20 anions, which in oxides usually puts it 0.2 to 0.7 eV under the highest, and with nitrogen can put it further. Its conduction edge passes over up to as many empty levels that are spread over fewer than ten atoms.", "run_times": ["r²SCAN and HSE06 on the channel's crystal in our DFT code (8 atoms): 279 s on 16 vCPUs (AMD EPYC).", "melt, quench and vibrations of the glass with PET-MAD, 6 runs (99 atoms): 888 to 1,535 s each on 4 vCPUs (AMD EPYC, Intel Xeon).", "r²SCAN relaxation of the glass in our DFT code, 6 runs (99 atoms): 70 to 394 s each on 16 vCPUs (AMD EPYC, Intel Xeon).", "levels of the glass in our DFT code, once with HSE06 and twice with dielectric-dependent PBE0, 6 runs (99 atoms): 195 to 486 s each on 16 vCPUs (AMD EPYC, Intel Xeon).", "melt and quench of the insulator on the channel with PET-MAD, 10 runs (238 atoms): 619 to 1,355 s each on 16 vCPUs (AMD EPYC, Intel Xeon).", "r²SCAN relaxation of the stack in our DFT code, 10 runs (238 atoms): 275 to 543 s each on 16 vCPUs (AMD EPYC, Intel Xeon)."]}